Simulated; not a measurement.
{"material": "amorphous SiO₂/largely crystalline HfO₂ with an oxide layer of B, at 10.9×10¹⁴ cations/cm²", "family": "thinner and thicker dipole layers between amorphous silica and largely crystalline hafnia", "design": {"dopant": "B", "codopant": null, "share": 50, "cations": 12}, "added_cations_1e14_per_cm2": {"B": 10.88}, "method": "Learned potentials made this structure. NEP89 quenched the two films, and PET-MAD relaxed them, and then, with every mass set to 25 u, melted the middle of the stack at 5000 K, held it at 3200 K for 4.5 ps, cooled it to 1400 K in 9 ps and then to 100 K, and relaxed it. r²SCAN at 500 eV (PAW, Γ point, dipole correction) then relaxed it for up to 12 steps, towards 0.12 eV/Å. Atoms tagged 0 stayed where the potentials put them, and those tagged 2 moved as one body. The undoped stacks' and crystalline oxides' values were calculated beforehand in the DFT code, with the same PAW files. A threshold shift is the vacuum step of a blank, which is the same stack with a layer of HfO₂, less this stack's. The blank's layer has as many cations as this one. What HSE06 adds to the blank is taken from a blank with eight. No cell was tested for whether bonds still join the silica to the hafnia.", "check_against_measurements": "At this dose the method failed its check. With La, Al and Y, mean shifts from the blank were 0.37 V off, where predicting no shift gives 0.29, though the three came out in the measured order. From the stack with no layer, which wasn't the check's zero, they were 0.20 V off. The measured values were interpolated or scaled from other doses, and the other elements and quantities are unchecked at this one. No measured shift was compared for B.", "limits": "There is no silicon channel, gate metal or fixed charge, and the layer was put at the interface by hand. The potentials have no explicit long-range electrostatics. PET-MAD's energies favour large dipoles more than r²SCAN's do, so it probably exaggerates differences between layers. The slab's free faces can set its gap. The melt's height is fixed by an assumed volume for each oxide, which the added thickness mostly repeats.", "note": "This is one small glass. Its step scatters from glass to glass by 0.6 to 1.2 V, depending on the layer, so only the mean of many is a prediction. A state's shares are as the DFT code divides it among the atoms, and another division would give other shares.", "zero_of_the_shifts": "The blank only adds HfO₂ to HfO₂, which should shift nothing, yet its vacuum step lies 0.41 ± 0.05 V from that of the stack with no layer, for an unknown cause. So the zero of these shifts is unsure by about that much, and those from the blank were mostly more negative than the measured ones. This layer's mean shift is negative from the blank and positive from the stack with no layer, so the calculation doesn't show which way it moves a threshold.", "threshold_shift_of_all_cells_V": {"mean": -0.184, "standard_error": 0.105, "cells": 127, "mean_from_the_stack_with_no_layer": 0.22}, "r2SCAN": {"vacuum_step_hafnia_less_silica_eV": -2.582, "slab_gap_eV": 3.255, "highest_filled_state_shares": {"Si": 0.01, "O": 0.95, "Hf": 0.01, "B": 0.03}, "lowest_empty_state_shares": {"Si": 0.0, "O": 0.46, "Hf": 0.54, "B": 0.0}, "threshold_shift_V": 0.785, "largest_force_left_eV_per_angstrom": 0.092, "dopants": {"B": {"effective_coordination_number": 2.97, "oxygen_bond_angstrom": 1.366, "share_of_its_oxygens_on_Si": 0.34, "share_of_its_oxygens_on_Hf": 0.45}}, "Si_O_Si_bridges": 42, "oxygens_on_one_Si": 12, "O_O_bonds": 0}, "structure_from_the_learned_potentials": {"cell_angstrom": [10.5, 10.5, 30.0], "elements": "Si O Si O O O O Si Si Si O Si Si O O O O O Si O O O Si Si O O Si O O Si Si O Si O O O O O Si O O Si O O O O O Si Si O O O O Si Si O O O O O O Si Si O O O O Si O Si O O O Hf Hf O Hf Hf O Hf Hf O O O O O O O O O Hf Hf Hf O O O O O O O Hf Hf Hf Hf O O O O Hf O O O Hf O O Hf O O O O O Hf O O O O O Hf O O O O Hf O Hf Hf Hf Hf O O O O O Hf B B O O O O O B B B O O O O B O B O B O B O O O B B O B O O", "tags": "111110010000110110011101010101100001001110000101001011000001110010111011222111211211211111222111121211121212111112122212112122121112111112111221111111111111111111111111111111", "positions_angstrom": [[6.671, 6.65, 10.043], [8.516, 9.5, 12.433], [2.165, 5.682, 11.996], [5.135, 9.674, 11.04], [7.157, 0.281, 9.878], [4.228, 0.771, 6.19], [3.615, 0.023, 8.544], [0.228, 5.254, 9.867], [8.544, 1.323, 6.306], [1.654, 8.799, 6.81], [7.317, 7.693, 6.287], [6.32, 3.353, 6.342], [1.25, 4.021, 14.181], [7.296, 3.012, 10.082], [10.498, 6.438, 8.731], [6.869, 5.332, 10.944], [2.497, 6.801, 13.131], [3.289, 8.769, 6.641], [4.272, 9.977, 7.16], [9.361, 4.56, 10.358], [2.932, 8.811, 10.962], [0.057, 5.104, 14.361], [1.027, 1.058, 6.021], [5.84, 2.924, 9.373], [3.034, 5.487, 8.207], [5.053, 1.728, 10.125], [7.544, 6.204, 6.93], [10.081, 1.296, 12.331], [8.376, 9.32, 8.17], [5.925, 0.552, 10.851], [7.956, 4.149, 11.016], [3.107, 3.1, 7.316], [0.102, 6.146, 7.151], [7.594, 2.522, 5.757], [7.888, 10.376, 5.89], [0.58, 9.413, 11.941], [9.104, 5.886, 6.623], [1.35, 9.315, 8.352], [2.01, 10.022, 11.524], [9.679, 0.058, 10.161], [0.834, 6.017, 11.152], [2.081, 4.222, 7.851], [1.308, 1.248, 7.627], [0.946, 4.78, 6.844], [2.177, 1.953, 5.243], [1.985, 4.276, 12.765], [8.712, 1.345, 7.95], [7.91, 7.989, 12.649], [7.343, 9.203, 6.89], [6.665, 4.953, 6.349], [6.431, 1.14, 12.28], [1.139, 9.95, 5.763], [7.386, 7.715, 11.063], [4.063, 5.576, 9.505], [8.544, 0.18, 9.074], [5.803, 9.532, 7.282], [6.145, 2.661, 7.82], [0.892, 7.412, 6.502], [7.179, 6.339, 8.508], [8.026, 3.714, 12.57], [1.204, 4.061, 9.25], [9.742, 10.305, 11.768], [2.012, 0.276, 8.738], [4.918, 3.121, 5.505], [3.336, 5.516, 10.927], [10.025, 1.533, 5.661], [1.85, 0.62, 10.31], [9.749, 6.462, 14.62], [4.957, 4.25, 9.402], [3.613, 2.255, 6.016], [5.068, 6.867, 9.692], [9.177, 7.071, 13.23], [1.971, 9.695, 22.908], [8.977, 8.024, 24.038], [0.238, 5.587, 22.43], [9.92, 5.735, 20.435], [8.963, 2.745, 21.936], [5.97, 6.525, 15.15], [8.987, 4.598, 22.936], [10.371, 4.218, 19.17], [3.488, 3.96, 19.117], [7.228, 6.779, 24.166], [6.696, 5.141, 13.953], [7.204, 1.258, 21.573], [5.475, 1.631, 23.612], [4.279, 8.91, 20.125], [9.418, 9.689, 20.109], [9.08, 1.125, 14.376], [0.523, 7.688, 19.422], [7.0, 8.394, 19.384], [3.718, 0.296, 23.445], [7.219, 0.295, 23.457], [5.475, 8.032, 24.032], [5.792, 8.238, 16.645], [3.755, 3.77, 21.331], [1.726, 4.794, 19.025], [2.446, 2.183, 19.779], [3.73, 9.218, 24.748], [8.331, 10.142, 16.026], [8.978, 1.628, 23.628], [0.166, 0.567, 19.653], [3.751, 0.445, 19.627], [0.607, 8.064, 17.358], [3.738, 5.59, 22.428], [3.644, 6.29, 20.459], [1.977, 1.632, 23.61], [5.182, 2.121, 19.838], [1.966, 7.125, 22.232], [7.397, 9.139, 17.476], [3.762, 1.178, 21.689], [6.998, 0.395, 18.282], [9.133, 2.315, 19.898], [2.037, 2.663, 21.848], [5.488, 4.604, 22.925], [1.769, 9.431, 16.078], [0.217, 0.294, 23.455], [5.468, 7.124, 22.226], [3.727, 6.777, 24.169], [4.489, 7.966, 12.513], [0.223, 9.214, 24.757], [9.027, 7.923, 17.894], [5.561, 7.196, 20.104], [7.217, 9.216, 24.757], [4.555, 5.144, 15.69], [1.987, 4.602, 22.927], [0.228, 6.773, 24.175], [7.216, 3.677, 21.359], [7.243, 5.588, 22.428], [0.302, 3.651, 21.345], [2.667, 0.055, 12.899], [9.212, 1.774, 16.65], [5.476, 9.696, 22.896], [3.848, 9.072, 16.348], [1.927, 10.022, 19.97], [7.164, 1.927, 19.372], [8.968, 7.669, 20.01], [5.478, 2.7, 21.908], [1.974, 8.027, 24.037], [3.965, 10.479, 17.754], [7.295, 6.266, 20.549], [0.329, 1.195, 21.624], [8.98, 7.12, 22.23], [8.971, 9.691, 22.911], [2.418, 7.946, 19.996], [8.372, 5.603, 16.894], [5.7, 1.841, 13.201], [3.67, 3.609, 17.245], [2.356, 4.104, 15.357], [4.036, 10.287, 14.84], [0.345, 10.1, 17.74], [6.955, 3.592, 18.335], [1.123, 10.483, 16.628], [6.413, 4.808, 18.213], [6.992, 3.926, 13.484], [7.015, 5.686, 17.287], [0.379, 2.383, 18.185], [0.441, 2.626, 14.108], [0.176, 7.355, 15.587], [3.654, 7.444, 13.469], [6.227, 2.87, 13.908], [3.694, 0.459, 13.717], [4.373, 1.585, 13.364], [0.026, 1.886, 16.981], [2.631, 7.844, 17.951], [3.56, 4.305, 16.037], [1.024, 1.25, 16.213], [9.365, 5.069, 17.639], [5.328, 5.291, 18.926], [4.207, 8.778, 11.461], [10.041, 1.738, 13.619], [4.088, 7.528, 14.773], [8.846, 0.827, 15.667], [6.815, 7.833, 13.819], [8.437, 6.15, 15.631]]}, "structure_after_r2SCAN": {"cell_angstrom": [10.5, 10.5, 30.0], "elements": "Si O Si O O O O Si Si Si O Si Si O O O O O Si O O O Si Si O O Si O O Si Si O Si O O O O O Si O O Si O O O O O Si Si O O O O Si Si O O O O O O Si Si O O O O Si O Si O O O Hf Hf O Hf Hf O Hf Hf O O O O O O O O O Hf Hf Hf O O O O O O O Hf Hf Hf Hf O O O O Hf O O O Hf O O Hf O O O O O Hf O O O O O Hf O O O O Hf O Hf Hf Hf Hf O O O O O Hf B B O O O O O B B B O O O O B O B O B O B O O O B B O B O O", "tags": "111110010000110110011101010101100001001110000101001011000001110010111011222111211211211111222111121211121212111112122212112122121112111112111221111111111111111111111111111111", "positions_angstrom": [[6.648, 6.699, 10.01], [8.494, 9.59, 12.381], [2.171, 5.676, 11.931], [5.146, 9.744, 11.112], [7.179, 0.313, 9.91], [4.228, 0.771, 6.19], [3.615, 0.023, 8.544], [0.233, 5.26, 9.852], [8.544, 1.323, 6.306], [1.654, 8.799, 6.81], [7.317, 7.693, 6.287], [6.32, 3.353, 6.342], [1.186, 4.082, 14.058], [7.291, 3.072, 10.091], [10.498, 6.438, 8.731], [6.884, 5.416, 10.952], [2.478, 6.78, 13.087], [3.289, 8.769, 6.641], [4.272, 9.977, 7.16], [9.369, 4.581, 10.351], [2.918, 8.936, 11.022], [0.067, 5.239, 14.196], [1.027, 1.058, 6.021], [5.848, 2.957, 9.364], [3.034, 5.487, 8.207], [5.065, 1.767, 10.132], [7.544, 6.204, 6.93], [9.984, 1.426, 12.201], [8.376, 9.32, 8.17], [5.944, 0.611, 10.872], [7.956, 4.219, 11.002], [3.107, 3.1, 7.316], [0.102, 6.146, 7.151], [7.594, 2.522, 5.757], [7.888, 10.376, 5.89], [0.593, 9.571, 12.037], [9.104, 5.886, 6.623], [1.35, 9.315, 8.352], [2.004, 10.168, 11.54], [9.714, 0.012, 10.116], [0.844, 6.052, 11.116], [2.081, 4.222, 7.851], [1.308, 1.248, 7.627], [0.946, 4.78, 6.844], [2.177, 1.953, 5.243], [1.972, 4.254, 12.664], [8.712, 1.345, 7.95], [7.86, 8.092, 12.553], [7.343, 9.203, 6.89], [6.665, 4.953, 6.349], [6.447, 1.215, 12.296], [1.139, 9.95, 5.763], [7.329, 7.818, 10.99], [4.076, 5.601, 9.475], [8.544, 0.18, 9.074], [5.803, 9.532, 7.282], [6.145, 2.661, 7.82], [0.892, 7.412, 6.502], [7.179, 6.339, 8.508], [8.048, 3.792, 12.559], [1.21, 4.064, 9.254], [9.731, 10.384, 11.729], [2.012, 0.276, 8.738], [4.918, 3.121, 5.505], [3.371, 5.527, 10.907], [10.025, 1.533, 5.661], [1.827, 0.696, 10.284], [9.725, 6.569, 14.435], [4.992, 4.295, 9.382], [3.613, 2.255, 6.016], [5.053, 6.912, 9.646], [9.126, 7.14, 13.052], [1.901, 9.818, 22.681], [8.907, 8.147, 23.811], [0.168, 5.71, 22.203], [9.863, 5.854, 20.222], [8.892, 2.863, 21.708], [5.918, 6.6, 15.028], [8.917, 4.72, 22.708], [10.336, 4.327, 18.959], [3.446, 4.082, 18.916], [7.158, 6.902, 23.939], [6.635, 5.208, 13.863], [7.127, 1.385, 21.353], [5.405, 1.754, 23.385], [4.22, 9.042, 19.923], [9.359, 9.812, 19.896], [8.908, 1.28, 14.211], [0.459, 7.818, 19.236], [6.965, 8.535, 19.225], [3.648, 0.419, 23.218], [7.149, 0.418, 23.23], [5.405, 8.155, 23.805], [5.713, 8.311, 16.558], [3.686, 3.895, 21.126], [1.682, 4.918, 18.804], [2.378, 2.311, 19.585], [3.66, 9.341, 24.521], [8.22, 10.273, 15.86], [8.908, 1.75, 23.401], [0.098, 0.685, 19.43], [3.687, 0.562, 19.416], [0.55, 8.175, 17.162], [3.668, 5.713, 22.201], [3.588, 6.409, 20.244], [1.907, 1.754, 23.383], [5.106, 2.266, 19.627], [1.896, 7.248, 22.004], [7.328, 9.25, 17.299], [3.701, 1.304, 21.476], [6.89, 0.497, 18.12], [9.055, 2.43, 19.673], [1.968, 2.78, 21.62], [5.418, 4.727, 22.698], [1.726, 9.542, 15.886], [0.147, 0.416, 23.228], [5.398, 7.247, 21.999], [3.657, 6.9, 23.942], [4.487, 7.9, 12.413], [0.153, 9.336, 24.53], [8.963, 8.031, 17.689], [5.502, 7.326, 19.864], [7.147, 9.34, 24.53], [4.468, 5.218, 15.528], [1.917, 4.724, 22.7], [0.158, 6.896, 23.948], [7.147, 3.797, 21.133], [7.173, 5.711, 22.201], [0.231, 3.767, 21.118], [2.672, 0.323, 12.847], [9.137, 1.883, 16.489], [5.406, 9.82, 22.669], [3.795, 9.161, 16.177], [1.862, 10.153, 19.76], [7.084, 2.065, 19.136], [8.91, 7.789, 19.799], [5.41, 2.823, 21.689], [1.904, 8.15, 23.81], [3.885, 10.596, 17.566], [7.213, 6.367, 20.326], [0.252, 1.314, 21.404], [8.91, 7.244, 22.003], [8.901, 9.814, 22.684], [2.351, 8.075, 19.792], [8.337, 5.719, 16.702], [5.773, 1.936, 13.237], [3.654, 3.646, 17.077], [2.265, 4.144, 15.259], [4.079, 10.387, 14.715], [0.279, 10.204, 17.534], [6.85, 3.703, 18.072], [1.061, 10.587, 16.419], [6.333, 4.928, 17.968], [7.024, 3.985, 13.48], [6.968, 5.814, 17.073], [0.339, 2.503, 17.968], [0.279, 2.756, 14.012], [0.116, 7.513, 15.384], [3.623, 7.447, 13.374], [6.372, 2.893, 14.001], [3.722, 0.651, 13.654], [4.427, 1.782, 13.384], [-0.038, 1.995, 16.773], [2.569, 7.95, 17.769], [3.496, 4.357, 15.881], [0.94, 1.348, 16.001], [9.311, 5.183, 17.466], [5.257, 5.425, 18.678], [4.206, 8.838, 11.463], [9.891, 1.885, 13.477], [4.034, 7.617, 14.678], [8.724, 0.965, 15.502], [6.793, 7.94, 13.755], [8.429, 6.238, 15.444]]}, "run_times": ["melt and quench of 2 cells with the learned potential PET-MAD, 64 runs (174 atoms): 2,327 to 4,877 s each on 4 vCPUs (AMD EPYC, Intel Xeon).", "r²SCAN relaxation, 128 runs (174 atoms): 106 to 581 s each on 16 vCPUs (AMD EPYC, Intel Xeon).", "HSE06 single point, 4 runs (174 atoms): 406 to 969 s each on 16 vCPUs (AMD EPYC, Intel Xeon)."]}